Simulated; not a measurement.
{"formula": "C8H16Ag2N8Pt", "space_group": "P-1", "property": "orbital make-up of the electronic states", "method": {"name": "r²SCAN+rVV10, with Löwdin's projections of the states", "program": "our DFT code", "known_error": "In our tests on 61 crystals, our DFT code and VASP agreed within 0.05 eV on a centre and 1 point on a share nine times in ten, but another choice of orbitals often changes a share by 10 to 60% of itself, and typically moves a centre by 0.1 eV, or by 0.3 for an early metal's d and 0.7 for a metal's p."}, "notes": ["Our DFT code projects the states on free atoms' orbitals, made orthogonal by Löwdin's method, and our own script averages over energy, so counts and shares are approximate.", "A shell's centre is the mean energy of the middle 80% of its filled states, over all its element's atoms, and its marks are the means around their 10% and 90% points. Its count includes its share of the bonds, so a formally empty shell has one too.", "Energies are from the valence-band top, and states are counted down to −12 eV. A shell may have gaps between its marks, so its centre is a mean and needn't be a level. Weight in a distant band can pull a mark far out, and the centre too.", "The shares of the highest filled and the lowest empty state are means over any states that are degenerate with them. Those within 0.3 eV can differ, since a flatter band nearby can outweigh that state.", "These states are calculated without spin–orbit coupling, which would split Pt 5d.", "The remaining notes are on the crystal's structure and ground state.", "In a crystal of molecules, the gap in r²SCAN+rVV10 was typically 35 to 45% narrower than by G₀W₀ in our tests.", "With spin–orbit coupling a gap in r²SCAN+rVV10 is usually too narrow, so it needn't be nearer the real one than the gap without."], "caution": "Some of these results are doubtful; see the notes after them.", "values": {"filled_shells": {"Ag 4d": {"electrons_per_atom": 9.7, "centre_eV": -3.56, "lower_mark_eV": -5.5, "upper_mark_eV": -2.3}, "Pt 5d": {"electrons_per_atom": 8.5, "centre_eV": -2.45, "lower_mark_eV": -6.6, "upper_mark_eV": -1.4}, "C 2p": {"electrons_per_atom": 2.7, "centre_eV": -5.34, "lower_mark_eV": -8.9, "upper_mark_eV": -3.1}, "N 2p": {"electrons_per_atom": 3.8, "centre_eV": -5.47, "lower_mark_eV": -9.3, "upper_mark_eV": -3.0}, "H 1s": {"electrons_per_atom": 0.6, "centre_eV": -7.09, "lower_mark_eV": -10.8, "upper_mark_eV": -3.8}}, "shares_within_0.3_eV_of_the_valence_band_top_percent": {"Pt 5d": 40, "Ag 4d": 26, "C 2p": 6, "N 2p": 5, "H 1s": 1, "the rest": 22}, "shares_within_0.3_eV_of_the_conduction_band_bottom_percent": {"C 2p": 29, "N 2p": 21, "H 1s": 3, "Pt 5d": 2, "the rest": 44}, "shares_of_the_highest_filled_state_percent": {"Pt 5d": 40, "Ag 4d": 26, "C 2p": 7, "N 2p": 6, "the rest": 21}, "shares_of_the_lowest_empty_state_percent": {"C 2p": 30, "N 2p": 21, "H 1s": 3, "the rest": 46}}, "structure": {"cell": {"a": 6.264, "b": 6.914, "c": 8.803, "alpha": 88.63, "beta": 78.92, "gamma": 73.83}, "sites": [["Ag", "1a", 0, 0, 0], ["Ag", "1g", 0, 0.5, 0.5], ["Pt", "1d", 0.5, 0, 0], ["C", "2i", 0.093, 0.7192, 0.0879], ["C", "2i", 0.1599, 0.6632, 0.6053], ["C", "2i", 0.345, 0.9906, 0.3304], ["C", "2i", 0.4549, 0.1937, 0.7051], ["N", "2i", 0.1609, 0.561, 0.1375], ["N", "2i", 0.2503, 0.7506, 0.6709], ["N", "2i", 0.3864, 0.1414, 0.2142], ["N", "2i", 0.4274, 0.2543, 0.8705], ["H", "2i", 0.1883, 0.9564, 0.3203], ["H", "2i", 0.2471, 0.2619, 0.2166], ["H", "2i", 0.2687, 0.3468, 0.9095], ["H", "2i", 0.2996, 0.1583, 0.6924], ["H", "2i", 0.3242, 0.0503, 0.4476], ["H", "2i", 0.4616, 0.6648, 0.1204], ["H", "2i", 0.4775, 0.3169, 0.6301], ["H", "2i", 0.5118, 0.1969, 0.2411]], "relaxed_in": "r²SCAN+rVV10", "starting_structure": "a measured one from the Crystallography Open Database"}, "ground_state": {"method": "r²SCAN+rVV10", "program": "our DFT code", "energy_above_hull_meV_per_atom": 204, "magnetic_order": "none"}, "notes_on_the_results": {"notes": ["What a shell has below the lowest energy that is counted, as in the 2s bands of N, O and F, is left out, so its count can be short. That limit may run through a band here, so the marks and centres of H 1s may depend on it.", "The rest of the states lies in shells that aren't named, such as most elements' outer s, or in no orbital, as between the atoms. At the conduction-band bottom it is so large that the named shells are a poor description. Most metals' empty p shells aren't projected on, so their neighbours' counts and shares take in part of that weight."]}, "run_times": {"this_property": ["Our DFT code, r²SCAN+rVV10 single point with density of states (35 atoms, 60 k-points, 630-point k-mesh for the density of states): 70 s on 16 vCPUs (AMD EPYC)."]}}